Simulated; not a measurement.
{"formula": "Y3MnGa3Ge2", "space_group": "P-62m", "property": "magnetocrystalline anisotropy and orbital moments", "method": {"name": "r²SCAN with spin–orbit coupling, in the projected form, by second variation, summed by tetrahedra", "program": "dft", "known_error": "On 20 ferromagnetic metals in our tests, given their measured structures and orders, it had the measured easy direction for 16 and the anisotropy constant within a factor of two for 10, but another order can reverse its sign. r²SCAN has no unique form for spins that can tilt. On 60 random magnets with small cells, in the DFT code but with smearing, older PAW data and coarser k-meshes, the spin–orbit part in its multicollinear form, which we trust less, differed from the projected form's by a median of 21%, and had the other sign for 6. In the projected form, second variation came within 10% of self-consistent runs for 56 of the 58 of those that had both."}, "notes": ["The anisotropy is for 0 K, and includes the dipolar energy. We haven't tested the orbital moments against measurements.", "The remaining notes are on the crystal's structure and ground state.", "r²SCAN can give a metal moments that are too large, or that the real one lacks, and can choose the wrong order."], "values": {"anisotropy_constant_MJ_per_m3": 0.11, "anisotropy_energy_meV_per_magnetic_atom": 0.12, "easy_axis": "c", "direction_is_clear_of_the_k_point_error": true, "orbital_moments_μB": {"spins along c": {"Mn": 0.007}, "spins along a": {"Mn": 0.014}}}, "structure": {"cell": {"a": 7.027, "c": 4.158}, "sites": [["Y", "3f", 0.4131, 0, 0], ["Mn", "1a", 0, 0, 0], ["Ga", "3g", 0.7645, 0, 0.5], ["Ge", "2d", "1/3", "2/3", 0.5]], "relaxed_in": "r²SCAN", "starting_structure": "a calculated one from the Alexandria database"}, "ground_state": {"method": "r²SCAN", "program": "dft", "energy_above_hull_meV_per_atom": 61, "magnetic_order": "antiferromagnetic"}, "notes_on_the_results": {"notes": ["In the calculated order, spins are opposed in all of the Mn–Mn pairs at 4.16 Å. The real crystal's pattern can be another.", "Spin–orbit coupling is added to the collinear state by second variation. In r²SCAN the spin moments within atomic spheres are Mn ±3.42 μB.", "The easy axis is c. Spins at right angles to it, along a, cost 0.119 meV per magnetic atom more, so K = 0.107 MJ/m³, to within about 0.008 from the k-points and how they are summed.", "In meV per magnetic atom, the energy along a less that along c is made of +0.149 from spin–orbit coupling in second variation with smearing, −0.002 from removing the smearing and −0.028 from the dipolar fields between the atoms (without a sample's shape). Half the change in each element's spin–orbit energy is Y +0.007, Mn +0.052, Ga +0.081, Ge +0.011. That splits what two elements cause together equally between them, and would add up to the first part if second order were exact.", "Orbital moments are means over a site's atoms, projected on orthogonalised (Löwdin) atomic orbitals, in second variation, and positive where parallel to the atom's spin.", "The dipolar part is summed over the spin density of the run without spin–orbit coupling. It leaves out each atom's field on itself, taking an atom to be all the points that lie nearest to it. With touching spheres as the atoms, it would be −0.032 meV per magnetic atom, in place of −0.028.", "In its projected form, r²SCAN sees the spin density only along the direction that is being tested, so a tilt of the spins away from that direction has no exchange field.", "The finest k-mesh has 1,080 points. The directions' energies are summed on it by tetrahedra, which have no smearing but converge more slowly with the k-mesh. The density, the spin and orbital moments and the elements' shares have a Gaussian smearing of 0.1 eV. The PAW data and the cutoff, of 528 eV, are the defaults of the DFT code."]}, "run_times": {"this_property": ["r²SCAN single point (18 atoms, 135 k-points, spin-polarised): 70 s on 4 vCPUs (Intel Xeon).", "NumPy and SciPy, dipolar sum over the spin density: 20 s on 4 vCPUs (Intel Xeon).", "r²SCAN single point with force-theorem magnetic anisotropy, continued from the converged state (18 atoms, 135 k-points, 1,080-point k-mesh for the non-self-consistent bands, spin-polarised): 15 min on 4 vCPUs (Intel Xeon).", "Together these used 67 vCPU-minutes."]}}